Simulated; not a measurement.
{"formula": "Rb2CuCl2F2", "space_group": "I4/mmm", "property": "orbital make-up of the electronic states", "method": {"name": "r²SCAN+U (U = 3 eV on Cu), with Löwdin's projections of the states", "program": "our DFT code", "known_error": "In our tests on eleven compounds of Cr to Ni, VASP's U, which acts on other orbitals than our DFT code's, gave the d states 1 to 9 points more of the valence edge, in one made the lowest empty state another band's, and moved the d states' centre up by up to 0.4 eV and the anion's p down by up to 0.6 in the five where those were compared, while another choice of orbitals often changes a share by 10 to 60% of itself."}, "notes": ["Our DFT code projects the states on free atoms' orbitals, made orthogonal by Löwdin's method, and our own script averages over energy, so counts and shares are approximate.", "A shell's centre is the mean energy of the middle 80% of its filled states, over all its element's atoms, and its marks are the means around their 10% and 90% points. Its count includes its share of the bonds, so a formally empty shell has one too.", "What a shell has below the lowest energy that is counted, as in the 2s bands of N, O and F, is left out, so its count can be short.", "Energies are from the valence-band top, and states are counted down to −12 eV, or −17 for Rb 4p. A shell may have gaps between its marks, so its centre is a mean and needn't be a level. Weight in a distant band can pull a mark far out, and the centre too.", "The U lowers the filled states of the shell that it acts on and raises the empty ones, so these figures depend on its size.", "The shares of the highest filled and the lowest empty state are means over any states that are degenerate with them. Those within 0.3 eV can differ, since a flatter band nearby can outweigh that state.", "The rest of the states lies in shells that aren't named, such as most elements' outer s, or in no orbital, as between the atoms. Most metals' empty p shells aren't projected on, so their neighbours' counts and shares take in part of that weight.", "These states are calculated without spin–orbit coupling, which would split Rb 4p.", "The remaining notes are on the crystal's structure and ground state.", "In our tests on five chlorides and bromides, the gap in r²SCAN with a U was up to 1.5 eV too narrow. We have tested no fluoride, whose gap may be several eV too narrow.", "r²SCAN+U can choose the wrong magnetic order, or give one to a crystal that really has none."], "caution": "The crystal's structure or ground state is in some doubt; see the notes after the results.", "structure": {"cell": {"a": 4.486, "c": 14.989}, "sites": [["Rb", "4e", 0, 0, 0.3788], ["Cu", "2a", 0, 0, 0], ["Cl", "4e", 0, 0, 0.1511], ["F", "4c", 0, 0.5, 0]], "relaxed_in": "r²SCAN+U (U = 3 eV on Cu)", "starting_structure": "a calculated one from the Alexandria database"}, "values": {"filled_shells": {"Rb 4p": {"electrons_per_atom": 6.0, "centre_eV": -8.06, "lower_mark_eV": -8.3, "upper_mark_eV": -7.8}, "Cu 3d": {"electrons_per_atom": 9.2, "centre_eV": -3.17, "lower_mark_eV": -4.6, "upper_mark_eV": -1.2}, "Cl 3p": {"electrons_per_atom": 5.7, "centre_eV": -1.29, "lower_mark_eV": -3.1, "upper_mark_eV": -0.7}, "F 2p": {"electrons_per_atom": 5.8, "centre_eV": -1.91, "lower_mark_eV": -3.7, "upper_mark_eV": -0.9}}, "shares_within_0.3_eV_of_the_valence_band_top_percent": {"F 2p": 47, "Cu 3d": 34, "Cl 3p": 17, "the rest": 1}, "shares_within_0.3_eV_of_the_conduction_band_bottom_percent": {"Cu 3d": 68, "Cl 3p": 18, "F 2p": 9, "the rest": 4}, "shares_of_the_highest_filled_state_percent": {"F 2p": 59, "Cu 3d": 40, "the rest": 1}, "shares_of_the_lowest_empty_state_percent": {"Cu 3d": 70, "Cl 3p": 17, "F 2p": 8, "the rest": 4}}, "ground_state": {"method": "r²SCAN+U", "program": "our DFT code", "energy_above_hull_meV_per_atom": 54, "magnetic_order": "antiferromagnetic"}, "notes_on_the_results": {"notes": ["The highest energy at which Rb 4p holds most of the states is −7.85 eV, and the next band begins 2.45 eV above that.", "The remaining notes are on the crystal's structure and ground state.", "The electrons with a U may settle in several states, and this is the lowest that a search found in this cell."]}, "run_times": {"this_property": ["Our DFT code, r²SCAN+U single point with density of states (14 atoms, 100 k-points, 900-point k-mesh for the density of states, spin-polarised): 40 s on 16 vCPUs (Intel Xeon)."]}}